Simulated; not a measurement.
{"series": "on hydroxylated hexagonal La₂O₃(0001), with 10.0 OH per nm²: Ta(NMe₂)₅ loses one NMe₂ after another, the first as it arrives from the gas", "what_changes": "the number of ligands already lost", "about": "These values are gathered from the members' own records, and the series may have further members that aren't given here. A pair of members is compared in the methods that have both. The methods disagree on it if two put it in opposite orders, each by more than any stated margin, and it's otherwise too close to tell if one is within that margin. Signs are counted likewise. A percentage is null where the mean size is within the margin. Agreement between methods doesn't show that they're right.", "quantities": [{"quantity": "the barrier from the lowest earlier minimum on the surface to the saddle, in eV", "methods_and_checks": ["Plane-wave PAW DFT on slabs in the DFT code, with no zero-point terms. A learned potential proposed the structures, r²SCAN+rVV10 converged them, and any other method is a single point on those. This sort of step missed our check against measurements. Against 4 measured apparent activation energies, of silanes with silica's OH and of water with Al–CH₃, with zero-point terms added, r²SCAN+rVV10 was off by 0.27 eV on average (31% of their mean size), and too low in 2. On the same structures the error was 0.26 eV (30%) in HSE06-D3(BJ), 0.28 eV (33%) in rev-vdW-DF2, 0.48 eV (56%) in RPBE. Of 5 differences over 0.3 eV between those cases, r²SCAN+rVV10 had the right sign in 3, and was off by 0.45 eV (55%) on average. One reference was measured in supercritical CO₂, and one is our slope through two measured rates. No barrier of a metal precursor, or on a nitride, was checked. As a rough test of energies, one molecule's ligand exchanges in r²SCAN+rVV10 released this share of a whole cycle's measured heat, which includes the film's condensation: 72% for Al₂O₃. RPBE has no dispersion term, so can put a state that dispersion binds, as it does a large adsorbed molecule, far too high. The methods' agreement is therefore also counted without it."], "members": [{"member": "0", "r²SCAN+rVV10": 0.26, "HSE06-D3(BJ)": 0.25, "rev-vdW-DF2": 0.21, "RPBE": 0.26, "ωB97M-V": 0.35}, {"member": "1", "note": "Its own record lists a doubt. Its largest rise ends at a product far above its lowest.", "r²SCAN+rVV10": 0.28, "HSE06-D3(BJ)": 0.33, "rev-vdW-DF2": 0.3, "RPBE": 0.54, "ωB97M-V": 0.42}], "agreement": {"margin": 0.03, "all methods but RPBE": {"on_each_member's_sign": {"agree": 2, "disagree": 0}, "on_each_pair's_order": {"agree": 0, "disagree": 0, "too_close_to_tell": 1}}, "all methods": {"on_each_member's_sign": {"agree": 2, "disagree": 0}, "on_each_pair's_order": {"agree": 0, "disagree": 0, "too_close_to_tell": 1}}, "HSE06-D3(BJ) against r²SCAN+rVV10": {"on_each_member's_sign": {"agree": 2, "disagree": 0}, "on_each_pair's_order": {"agree": 0, "disagree": 0, "too_close_to_tell": 1}, "mean_difference": 0.02, "mean_absolute_difference_as_percent_of_the_mean_size": 11.1, "mean_absolute_difference_in_changes_between_members_as_percent_of_their_mean_size": null}, "rev-vdW-DF2 against r²SCAN+rVV10": {"on_each_member's_sign": {"agree": 2, "disagree": 0}, "on_each_pair's_order": {"agree": 0, "disagree": 0, "too_close_to_tell": 1}, "mean_difference": -0.015, "mean_absolute_difference_as_percent_of_the_mean_size": 13.0, "mean_absolute_difference_in_changes_between_members_as_percent_of_their_mean_size": null}, "ωB97M-V against r²SCAN+rVV10": {"on_each_member's_sign": {"agree": 2, "disagree": 0}, "on_each_pair's_order": {"agree": 0, "disagree": 0, "too_close_to_tell": 1}, "mean_difference": 0.115, "mean_absolute_difference_as_percent_of_the_mean_size": 42.6, "mean_absolute_difference_in_changes_between_members_as_percent_of_their_mean_size": null}, "RPBE against r²SCAN+rVV10": {"on_each_member's_sign": {"agree": 2, "disagree": 0}, "on_each_pair's_order": {"agree": 0, "disagree": 0, "too_close_to_tell": 1}, "mean_difference": 0.13, "mean_absolute_difference_as_percent_of_the_mean_size": 48.1, "mean_absolute_difference_in_changes_between_members_as_percent_of_their_mean_size": null}}}, {"quantity": "the largest rise on the whole way from the reactants to the products, any desorption included, in eV", "methods_and_checks": ["Plane-wave PAW DFT on slabs in the DFT code, with no zero-point terms. A learned potential proposed the structures, r²SCAN+rVV10 converged them, and any other method is a single point on those. This sort of step missed our check against measurements. Against 4 measured apparent activation energies, of silanes with silica's OH and of water with Al–CH₃, with zero-point terms added, r²SCAN+rVV10 was off by 0.27 eV on average (31% of their mean size), and too low in 2. On the same structures the error was 0.26 eV (30%) in HSE06-D3(BJ), 0.28 eV (33%) in rev-vdW-DF2, 0.48 eV (56%) in RPBE. Of 5 differences over 0.3 eV between those cases, r²SCAN+rVV10 had the right sign in 3, and was off by 0.45 eV (55%) on average. One reference was measured in supercritical CO₂, and one is our slope through two measured rates. No barrier of a metal precursor, or on a nitride, was checked. As a rough test of energies, one molecule's ligand exchanges in r²SCAN+rVV10 released this share of a whole cycle's measured heat, which includes the film's condensation: 72% for Al₂O₃. RPBE has no dispersion term, so can put a state that dispersion binds, as it does a large adsorbed molecule, far too high. The methods' agreement is therefore also counted without it."], "members": [{"member": "0", "r²SCAN+rVV10": 0.34, "HSE06-D3(BJ)": 0.25, "rev-vdW-DF2": 0.21, "RPBE": 1.77, "ωB97M-V": 0.37}, {"member": "1", "note": "Its own record lists a doubt. Its largest rise ends at a product far above its lowest.", "r²SCAN+rVV10": 1.12, "HSE06-D3(BJ)": 1.09, "rev-vdW-DF2": 0.88, "RPBE": 0.54, "ωB97M-V": 1.33}], "agreement": {"margin": 0.03, "all methods but RPBE": {"on_each_member's_sign": {"agree": 2, "disagree": 0}, "on_each_pair's_order": {"agree": 1, "disagree": 0}}, "all methods": {"on_each_member's_sign": {"agree": 2, "disagree": 0}, "on_each_pair's_order": {"agree": 0, "disagree": 1}}, "HSE06-D3(BJ) against r²SCAN+rVV10": {"on_each_member's_sign": {"agree": 2, "disagree": 0}, "on_each_pair's_order": {"agree": 1, "disagree": 0}, "mean_difference": -0.06, "mean_absolute_difference_as_percent_of_the_mean_size": 8.2, "mean_absolute_difference_in_changes_between_members_as_percent_of_their_mean_size": 7.7}, "rev-vdW-DF2 against r²SCAN+rVV10": {"on_each_member's_sign": {"agree": 2, "disagree": 0}, "on_each_pair's_order": {"agree": 1, "disagree": 0}, "mean_difference": -0.185, "mean_absolute_difference_as_percent_of_the_mean_size": 25.3, "mean_absolute_difference_in_changes_between_members_as_percent_of_their_mean_size": 14.1}, "ωB97M-V against r²SCAN+rVV10": {"on_each_member's_sign": {"agree": 2, "disagree": 0}, "on_each_pair's_order": {"agree": 1, "disagree": 0}, "mean_difference": 0.12, "mean_absolute_difference_as_percent_of_the_mean_size": 16.4, "mean_absolute_difference_in_changes_between_members_as_percent_of_their_mean_size": 23.1}, "RPBE against r²SCAN+rVV10": {"on_each_member's_sign": {"agree": 2, "disagree": 0}, "on_each_pair's_order": {"agree": 0, "disagree": 1}, "mean_difference": 0.425, "mean_absolute_difference_as_percent_of_the_mean_size": 137.7, "mean_absolute_difference_in_changes_between_members_as_percent_of_their_mean_size": 257.7}}}, {"quantity": "the reaction energy, in eV", "methods_and_checks": ["Plane-wave PAW DFT on slabs in the DFT code, with no zero-point terms. A learned potential proposed the structures, r²SCAN+rVV10 converged them, and any other method is a single point on those. This sort of step missed our check against measurements. Against 4 measured apparent activation energies, of silanes with silica's OH and of water with Al–CH₃, with zero-point terms added, r²SCAN+rVV10 was off by 0.27 eV on average (31% of their mean size), and too low in 2. On the same structures the error was 0.26 eV (30%) in HSE06-D3(BJ), 0.28 eV (33%) in rev-vdW-DF2, 0.48 eV (56%) in RPBE. Of 5 differences over 0.3 eV between those cases, r²SCAN+rVV10 had the right sign in 3, and was off by 0.45 eV (55%) on average. One reference was measured in supercritical CO₂, and one is our slope through two measured rates. No barrier of a metal precursor, or on a nitride, was checked. As a rough test of energies, one molecule's ligand exchanges in r²SCAN+rVV10 released this share of a whole cycle's measured heat, which includes the film's condensation: 72% for Al₂O₃. RPBE has no dispersion term, so can put a state that dispersion binds, as it does a large adsorbed molecule, far too high. The methods' agreement is therefore also counted without it."], "members": [{"member": "0", "note": "In RPBE another of its products lies lower.", "r²SCAN+rVV10": -1.82, "HSE06-D3(BJ)": -2.14, "rev-vdW-DF2": -1.46, "RPBE": 0.18, "ωB97M-V": -1.89}, {"member": "1", "note": "Its own record lists a doubt. Its largest rise ends at a product far above its lowest.", "r²SCAN+rVV10": -0.46, "HSE06-D3(BJ)": -0.42, "rev-vdW-DF2": -0.46, "RPBE": -1.03, "ωB97M-V": -0.5}], "agreement": {"margin": 0.03, "all methods but RPBE": {"on_each_member's_sign": {"agree": 2, "disagree": 0}, "on_each_pair's_order": {"agree": 1, "disagree": 0}}, "all methods": {"on_each_member's_sign": {"agree": 1, "disagree": 1}, "on_each_pair's_order": {"agree": 0, "disagree": 1}}, "HSE06-D3(BJ) against r²SCAN+rVV10": {"on_each_member's_sign": {"agree": 2, "disagree": 0}, "on_each_pair's_order": {"agree": 1, "disagree": 0}, "mean_difference": -0.14, "mean_absolute_difference_as_percent_of_the_mean_size": 15.8, "mean_absolute_difference_in_changes_between_members_as_percent_of_their_mean_size": 26.5}, "rev-vdW-DF2 against r²SCAN+rVV10": {"on_each_member's_sign": {"agree": 2, "disagree": 0}, "on_each_pair's_order": {"agree": 1, "disagree": 0}, "mean_difference": 0.18, "mean_absolute_difference_as_percent_of_the_mean_size": 15.8, "mean_absolute_difference_in_changes_between_members_as_percent_of_their_mean_size": 26.5}, "ωB97M-V against r²SCAN+rVV10": {"on_each_member's_sign": {"agree": 2, "disagree": 0}, "on_each_pair's_order": {"agree": 1, "disagree": 0}, "mean_difference": -0.055, "mean_absolute_difference_as_percent_of_the_mean_size": 4.8, "mean_absolute_difference_in_changes_between_members_as_percent_of_their_mean_size": 2.2}, "RPBE against r²SCAN+rVV10": {"on_each_member's_sign": {"agree": 1, "disagree": 1}, "on_each_pair's_order": {"agree": 0, "disagree": 1}, "mean_difference": 0.715, "mean_absolute_difference_as_percent_of_the_mean_size": 112.7, "mean_absolute_difference_in_changes_between_members_as_percent_of_their_mean_size": 189.0}}}]}